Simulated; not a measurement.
{"formula": "BaCa(BO3)F", "space_group": "Cm", "property": "infrared spectrum", "method": {"name": "r²SCAN, from the harmonic vibrations at Γ and the Born charges", "program": "dft", "known_error": "In our tests of r²SCAN on 200 measured infrared and Raman lines of 41 crystals, half of the frequencies were within 1.6% and nine in ten within 7%, soft ones worst, but no intensity was compared with a measurement."}, "notes": ["By symmetry, the optical modes are 32A′ + 28A″, seen in both Raman and infrared spectra.", "Only a few kinds of bond are examined in naming a mode's motion, so it may also stretch others.", "The lines are at their harmonic, transverse frequencies. Stability away from Γ wasn't calculated. Intensities are areas, averaged over directions and for a mole of the formula as it's written. A relative one has the largest as 100. Brackets give the direction of the field that is absorbed. Only the main shares of the kinetic energy are given.", "The remaining notes are on the crystal's structure and ground state.", "The gap in r²SCAN is typically 20 to 30% too narrow, by our tests."], "caution": "Some of these results are doubtful; see the notes after them.", "values": {"infrared_active_lines": 60, "strongest_line_cm-1": 1222, "its_intensity_km_per_mol": 1058, "total_intensity_km_per_mol": 4320, "highest_polar_longitudinal_frequency_cm-1": 1324, "lines": [{"frequency_cm-1": 44, "symmetry": "A″ (∥ b)", "relative_intensity": 0, "raman_active": true, "kinetic_energy": "Ba 79%, F 18%"}, {"frequency_cm-1": 64, "symmetry": "A″ (∥ b)", "relative_intensity": 0, "raman_active": true, "kinetic_energy": "Ba 84%"}, {"frequency_cm-1": 70, "symmetry": "A′ (⊥ b)", "relative_intensity": 1, "raman_active": true, "kinetic_energy": "Ba 85%"}, {"frequency_cm-1": 74, "symmetry": "A′ (⊥ b)", "relative_intensity": 2, "raman_active": true, "kinetic_energy": "Ba 65%, F 17%"}, {"frequency_cm-1": 86, "symmetry": "A″ (∥ b)", "relative_intensity": 5, "raman_active": true, "kinetic_energy": "Ba 65%, F 24%"}, {"frequency_cm-1": 98, "symmetry": "A′ (⊥ b)", "relative_intensity": 2, "raman_active": true, "kinetic_energy": "Ba 68%, F 17%"}, {"frequency_cm-1": 100, "symmetry": "A″ (∥ b)", "relative_intensity": 4, "raman_active": true, "kinetic_energy": "Ba 47%, F 33%"}, {"frequency_cm-1": 105, "symmetry": "A′ (⊥ b)", "relative_intensity": 9, "raman_active": true, "kinetic_energy": "Ba 53%, O 21%"}, {"frequency_cm-1": 113, "symmetry": "A′ (⊥ b)", "relative_intensity": 2, "raman_active": true, "kinetic_energy": "F 49%, Ba 33%"}, {"frequency_cm-1": 118, "symmetry": "A″ (∥ b)", "relative_intensity": 0, "raman_active": true, "kinetic_energy": "F 51%, Ca 21%, O 19%"}, {"frequency_cm-1": 119, "symmetry": "A′ (⊥ b)", "relative_intensity": 2, "raman_active": true, "kinetic_energy": "O 33%, Ca 29%, F 28%"}, {"frequency_cm-1": 124, "symmetry": "A′ (⊥ b)", "relative_intensity": 8, "raman_active": true, "kinetic_energy": "Ba 32%, O 28%, F 24%"}, {"frequency_cm-1": 130, "symmetry": "A″ (∥ b)", "relative_intensity": 0, "raman_active": true, "kinetic_energy": "O 49%, F 17%"}, {"frequency_cm-1": 138, "symmetry": "A″ (∥ b)", "relative_intensity": 0, "raman_active": true, "kinetic_energy": "F 39%, O 26%, Ca 24%"}, {"frequency_cm-1": 144, "symmetry": "A′ (⊥ b)", "relative_intensity": 3, "raman_active": true, "kinetic_energy": "O 47%, Ba 19%, F 17%"}, {"frequency_cm-1": 150, "symmetry": "A″ (∥ b)", "relative_intensity": 1, "raman_active": true, "kinetic_energy": "F 57%, O 30%"}, {"frequency_cm-1": 151, "symmetry": "A′ (⊥ b)", "relative_intensity": 1, "raman_active": true, "kinetic_energy": "F 61%, O 16%"}, {"frequency_cm-1": 154, "symmetry": "A″ (∥ b)", "relative_intensity": 0, "raman_active": true, "kinetic_energy": "O 51%, F 27%"}, {"frequency_cm-1": 162, "symmetry": "A″ (∥ b)", "relative_intensity": 0, "raman_active": true, "kinetic_energy": "O 61%, Ca 18%"}, {"frequency_cm-1": 174, "symmetry": "A′ (⊥ b)", "relative_intensity": 1, "raman_active": true, "kinetic_energy": "O 37%, F 36%, Ca 21%"}, {"frequency_cm-1": 180, "symmetry": "A″ (∥ b)", "relative_intensity": 0, "raman_active": true, "kinetic_energy": "O 83%", "motion": "turns BO₃ groups"}, {"frequency_cm-1": 182, "symmetry": "A″ (∥ b)", "relative_intensity": 0, "raman_active": true, "kinetic_energy": "O 83%", "motion": "turns BO₃ groups"}, {"frequency_cm-1": 189, "symmetry": "A′ (⊥ b)", "relative_intensity": 0, "raman_active": true, "kinetic_energy": "O 87%", "motion": "turns BO₃ groups"}, {"frequency_cm-1": 191, "symmetry": "A′ (⊥ b)", "relative_intensity": 7, "raman_active": true, "kinetic_energy": "O 37%, Ca 37%, F 17%"}, {"frequency_cm-1": 202, "symmetry": "A′ (⊥ b)", "relative_intensity": 0, "raman_active": true, "kinetic_energy": "O 60%, Ca 28%", "motion": "turns BO₃ groups"}, {"frequency_cm-1": 208, "symmetry": "A′ (⊥ b)", "relative_intensity": 4, "raman_active": true, "kinetic_energy": "O 59%, Ca 17%, F 17%"}, {"frequency_cm-1": 209, "symmetry": "A″ (∥ b)", "relative_intensity": 0, "raman_active": true, "kinetic_energy": "O 65%, Ca 23%", "motion": "turns BO₃ groups"}, {"frequency_cm-1": 242, "symmetry": "A′ (⊥ b)", "relative_intensity": 2, "raman_active": true, "kinetic_energy": "Ca 38%, O 27%, F 23%"}, {"frequency_cm-1": 254, "symmetry": "A″ (∥ b)", "relative_intensity": 0, "raman_active": true, "kinetic_energy": "Ca 46%, O 33%"}, {"frequency_cm-1": 262, "symmetry": "A′ (⊥ b)", "relative_intensity": 4, "raman_active": true, "kinetic_energy": "O 48%, Ca 41%"}, {"frequency_cm-1": 269, "symmetry": "A′ (⊥ b)", "relative_intensity": 0, "raman_active": true, "kinetic_energy": "O 43%, Ca 41%"}, {"frequency_cm-1": 271, "symmetry": "A″ (∥ b)", "relative_intensity": 17, "raman_active": true, "kinetic_energy": "O 62%, Ca 30%"}, {"frequency_cm-1": 285, "symmetry": "A′ (⊥ b)", "relative_intensity": 5, "raman_active": true, "kinetic_energy": "O 66%, Ca 20%"}, {"frequency_cm-1": 289, "symmetry": "A″ (∥ b)", "relative_intensity": 11, "raman_active": true, "kinetic_energy": "O 53%, Ca 34%", "motion": "shifts BO₃ groups"}, {"frequency_cm-1": 293, "symmetry": "A″ (∥ b)", "relative_intensity": 3, "raman_active": true, "kinetic_energy": "O 48%, Ca 38%"}, {"frequency_cm-1": 295, "symmetry": "A′ (⊥ b)", "relative_intensity": 14, "raman_active": true, "kinetic_energy": "O 58%, Ca 35%"}, {"frequency_cm-1": 297, "symmetry": "A″ (∥ b)", "relative_intensity": 0, "raman_active": true, "kinetic_energy": "O 54%, Ca 39%"}, {"frequency_cm-1": 317, "symmetry": "A″ (∥ b)", "relative_intensity": 8, "raman_active": true, "kinetic_energy": "O 56%, Ca 38%"}, {"frequency_cm-1": 343, "symmetry": "A′ (⊥ b)", "relative_intensity": 10, "raman_active": true, "kinetic_energy": "O 65%, Ca 31%"}, {"frequency_cm-1": 434, "symmetry": "A′ (⊥ b)", "relative_intensity": 7, "raman_active": true, "kinetic_energy": "F 71%, Ca 28%"}, {"frequency_cm-1": 454, "symmetry": "A″ (∥ b)", "relative_intensity": 0, "raman_active": true, "kinetic_energy": "F 71%, Ca 29%"}, {"frequency_cm-1": 455, "symmetry": "A′ (⊥ b)", "relative_intensity": 14, "raman_active": true, "kinetic_energy": "F 71%, Ca 29%"}, {"frequency_cm-1": 585, "symmetry": "A′ (⊥ b)", "relative_intensity": 0, "raman_active": true, "kinetic_energy": "O 89%", "motion": "bends BO₃ groups"}, {"frequency_cm-1": 595, "symmetry": "A″ (∥ b)", "relative_intensity": 0, "raman_active": true, "kinetic_energy": "O 92%", "motion": "bends BO₃ groups"}, {"frequency_cm-1": 603, "symmetry": "A″ (∥ b)", "relative_intensity": 1, "raman_active": true, "kinetic_energy": "O 90%", "motion": "bends BO₃ groups"}, {"frequency_cm-1": 611, "symmetry": "A′ (⊥ b)", "relative_intensity": 0, "raman_active": true, "kinetic_energy": "O 94%", "motion": "bends BO₃ groups"}, {"frequency_cm-1": 613, "symmetry": "A′ (⊥ b)", "relative_intensity": 3, "raman_active": true, "kinetic_energy": "O 94%", "motion": "bends BO₃ groups"}, {"frequency_cm-1": 633, "symmetry": "A″ (∥ b)", "relative_intensity": 0, "raman_active": true, "kinetic_energy": "O 96%", "motion": "bends BO₃ groups"}, {"frequency_cm-1": 741, "symmetry": "A″ (∥ b)", "relative_intensity": 0, "raman_active": true, "kinetic_energy": "B 79%, O 21%", "motion": "bends BO₃ groups"}, {"frequency_cm-1": 741, "symmetry": "A′ (⊥ b)", "relative_intensity": 6, "raman_active": true, "kinetic_energy": "B 79%, O 21%", "motion": "bends BO₃ groups"}, {"frequency_cm-1": 765, "symmetry": "A′ (⊥ b)", "relative_intensity": 3, "raman_active": true, "kinetic_energy": "B 82%, O 18%", "motion": "bends BO₃ groups"}, {"frequency_cm-1": 900, "symmetry": "A″ (∥ b)", "relative_intensity": 0, "raman_active": true, "kinetic_energy": "O 100%", "motion": "stretches B–O symmetrically"}, {"frequency_cm-1": 908, "symmetry": "A′ (⊥ b)", "relative_intensity": 0, "raman_active": true, "kinetic_energy": "O 100%", "motion": "stretches B–O symmetrically"}, {"frequency_cm-1": 944, "symmetry": "A′ (⊥ b)", "relative_intensity": 0, "raman_active": true, "kinetic_energy": "O 99%", "motion": "stretches B–O symmetrically"}, {"frequency_cm-1": 1222, "symmetry": "A″ (∥ b)", "relative_intensity": 100, "raman_active": true, "kinetic_energy": "B 77%, O 23%", "motion": "stretches B–O antisymmetrically"}, {"frequency_cm-1": 1225, "symmetry": "A′ (⊥ b)", "relative_intensity": 87, "raman_active": true, "kinetic_energy": "B 76%, O 24%", "motion": "stretches B–O antisymmetrically"}, {"frequency_cm-1": 1255, "symmetry": "A′ (⊥ b)", "relative_intensity": 14, "raman_active": true, "kinetic_energy": "B 74%, O 26%", "motion": "stretches B–O antisymmetrically"}, {"frequency_cm-1": 1260, "symmetry": "A″ (∥ b)", "relative_intensity": 21, "raman_active": true, "kinetic_energy": "B 74%, O 26%", "motion": "stretches B–O antisymmetrically"}, {"frequency_cm-1": 1280, "symmetry": "A′ (⊥ b)", "relative_intensity": 19, "raman_active": true, "kinetic_energy": "B 73%, O 26%", "motion": "stretches B–O antisymmetrically"}, {"frequency_cm-1": 1293, "symmetry": "A″ (∥ b)", "relative_intensity": 0, "raman_active": true, "kinetic_energy": "B 72%, O 27%", "motion": "stretches B–O antisymmetrically"}]}, "structure": {"cell": {"a": 8.764, "b": 15.894, "c": 4.416, "beta": 90.69}, "sites": [["Ba", "2a", 0, 0, 0], ["Ba", "4b", 0.0787, 0.3494, 0.9376], ["Ca", "2a", 0.3355, 0, 0.4914], ["Ca", "4b", 0.4087, 0.3056, 0.4378], ["B", "2a", 0.7095, 0, 0.4639], ["B", "4b", 0.2193, 0.1629, 0.4528], ["O", "2a", 0.5913, 0, 0.6677], ["O", "4b", 0.1203, 0.0951, 0.4674], ["O", "4b", 0.1611, 0.244, 0.4467], ["O", "4b", 0.2697, 0.4252, 0.3629], ["O", "4b", 0.3756, 0.1508, 0.4449], ["F", "2a", 0.3105, 0, 0.9903], ["F", "4b", 0.4001, 0.3069, 0.9363]], "relaxed_in": "r²SCAN", "starting_structure": "a calculated one from the Materials Project"}, "ground_state": {"method": "r²SCAN", "program": "dft", "energy_above_hull_meV_per_atom": 7, "magnetic_order": "none"}, "notes_on_the_results": {"notes": ["The second strongest line, at 1225 cm⁻¹, is 87% as strong as the strongest, so a small error could make them change places.", "The Born charges, as means over directions and each element's atoms, are 2.66 for Ba, 2.35 for Ca, 1.92 for B, −1.88 for O and −1.29 for F. A line's dipole needn't follow from the mean Born charges, since their principal values run from 0.21 to 2.84 for B, from −2.65 to −1.20 for O and from −1.63 to −0.93 for F.", "The remaining notes are on the crystal's structure and ground state.", "The crystal's relaxation began in space group P1 with 21 atoms in the primitive cell, and ended within 0.03 Å of the higher symmetry of space group Cm."]}, "run_times": {"this_property": ["r²SCAN DFPT Γ-point phonons, permittivity and Born charges with their ground state (21 atoms, 36 k-points, further k-points of its own for the field's response): 2.4 min on 16 vCPUs (Intel Xeon)."]}}